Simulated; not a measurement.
{"formula": "Ba2GeO4", "space_group": "P2_1/c", "property": "Bader charges", "method": {"name": "r²SCAN, with Bader's analysis of the density", "program": "our DFT code", "known_error": "In our tests on over 100 crystals, our DFT code's and VASP's mean charges of an element differed by 0.01 e in the median, and by about 0.3 e at most, in perchlorates, where our DFT code's match a calculation with all the electrons."}, "notes": ["A Bader charge is not an oxidation state: in a salt it's usually smaller, and in an alloy it also counts how the atoms share the space.", "Our own script averages the atoms' charges, and gives any maximum of the density on a bond between two like atoms of a non-metal or metalloid to those atoms.", "The remaining notes are on the crystal's structure and ground state.", "The gap in r²SCAN is typically 20 to 30% too narrow, by our tests."], "structure": {"cell": {"a": 6.01, "b": 7.61, "c": 11.832, "beta": 118.13}, "sites": [["Ba", "4e", 0.0355, -0.0012, 0.3028], ["Ba", "4e", 0.3192, 0.658, 0.5793], ["Ge", "4e", 0.336, 0.2209, 0.5805], ["O", "4e", 0.1459, 0.1805, 0.1399], ["O", "4e", 0.231, 0.1826, 0.9269], ["O", "4e", 0.299, 0.5074, 0.073], ["O", "4e", 0.3457, 0.7222, 0.3249]], "relaxed_in": "r²SCAN", "starting_structure": "a calculated one from the Alexandria database"}, "values": {"mean_charges_e": {"Ba": 1.6, "Ge": 2.35, "O": -1.39}, "mean_basin_volumes_Å3": {"Ba": 23.8, "Ge": 7.8, "O": 16.0}}, "ground_state": {"method": "r²SCAN", "program": "our DFT code", "energy_above_hull_meV_per_atom": 0, "magnetic_order": "none"}, "run_times": {"this_property": ["Our DFT code, r²SCAN single point with Bader charges (28 atoms, 90 k-points): 18 s on 16 vCPUs (AMD EPYC)."]}}